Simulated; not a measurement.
{"material": "amorphous Ge₆₀Bi₃₄Si₆ oxide", "nominal_atomic_percent": {"Bi": 12.01, "Ge": 21.2, "O": 64.66, "Si": 2.12}, "how_its_cells_were_made": "The learned potential PET-MAD-S 1.6 cooled 6 melts of about 99 atoms (starting temperature 3400 to 4100 K) at 75 to 91 K/ps, with its pressure corrected to DFT's, to 45% of their starting temperature, and then to 300 K in a few ps. VASP, in r²SCAN+rVV10 without spin, then relaxed each glass's atoms and volume at 0 K. Springs kept the hot anions from pairing. So fast a quench leaves more disorder than a real glass has, and the composition may really crystallise or unmix.", "cell": "Number 5 of 6. One cell's values scatter about the glass's.", "atoms_in_the_cell": {"Bi": 12, "Ge": 21, "O": 64, "Si": 2}, "structure": {"method": "A learned potential's quench, last relaxed in r²SCAN+rVV10 by our DFT code.", "cubic_cell_side_angstrom": 11.438, "positions_angstrom": {"Bi": [[1.39, 3.06, 8.15], [4.74, 2.37, 0.41], [8.13, 3.54, 10.29], [4.06, 4.6, 3.71], [8.06, 6.78, 4.41], [10.64, 8.67, 2.02], [8.33, 0.46, 1.72], [10.25, 11.19, 8.02], [11.39, 4.8, 4.99], [2.18, 10.81, 0.64], [2.33, 6.63, 6.73], [1.32, 10.53, 5.92]], "Ge": [[7.78, 8.6, 8.03], [5.81, 6.3, 7.19], [0.4, 5.73, 1.39], [9.07, 3.15, 7.23], [4.81, 8.21, 4.74], [3.37, 11.01, 9.17], [1.95, 7.88, 3.58], [11.09, 2.5, 1.74], [5.28, 10.34, 0.55], [8.54, 5.78, 1.04], [5.97, 7.55, 1.68], [4.98, 0.95, 7.57], [9.49, 10.3, 4.41], [3.18, 6.74, 0.9], [0.13, 5.98, 9.69], [1.47, 1.92, 3.54], [7.04, 3.21, 2.4], [6.67, 3.83, 5.42], [10.61, 7.62, 7.43], [2.11, 8.34, 9.89], [4.82, 3.77, 8.85]], "O": [[9.49, 5.37, 4.43], [9.91, 1.63, 0.85], [10.65, 3.67, 6.66], [2.22, 5.33, 1.31], [4.59, 0.35, 1.24], [0.56, 6.81, 2.8], [4.95, 3.58, 5.39], [6.68, 7.87, 0.01], [2.41, 3.31, 3.88], [5.56, 7.26, 3.51], [3.26, 7.27, 10.68], [0.77, 9.14, 3.89], [1.29, 1.68, 1.73], [6.81, 10.46, 11.13], [2.37, 6.42, 4.55], [10.01, 6.47, 1.61], [9.32, 1.7, 8.17], [8.39, 8.93, 9.62], [8.92, 7.91, 6.86], [1.83, 0.54, 4.45], [5.9, 3.77, 10.23], [10.46, 10.76, 5.77], [9.4, 8.6, 3.84], [8.88, 9.27, 0.76], [7.93, 2.77, 5.93], [4.83, 6.26, 1.23], [0.61, 0.51, 7.45], [3.24, 3.3, 9.33], [2.75, 8.09, 1.96], [3.27, 8.91, 4.53], [1.94, 4.6, 6.78], [11.15, 4.13, 1.15], [0.32, 4.28, 9.54], [6.37, 7.61, 8.16], [6.92, 4.45, 3.78], [5.18, 3.29, 2.3], [3.88, 9.91, 11.0], [0.1, 6.71, 6.25], [5.51, 9.26, 1.93], [11.19, 2.55, 3.54], [11.4, 9.12, 7.68], [7.84, 1.88, 3.2], [7.86, 10.84, 4.75], [4.68, 6.92, 5.99], [2.34, 0.48, 10.29], [1.12, 9.31, 10.94], [3.27, 0.49, 7.53], [7.52, 6.75, 2.15], [6.8, 2.15, 0.76], [8.26, 4.25, 8.31], [7.52, 10.2, 7.34], [5.56, 2.58, 7.76], [0.38, 6.61, 11.29], [5.82, 0.37, 6.16], [1.35, 7.05, 8.91], [4.7, 5.36, 8.12], [8.4, 5.6, 10.77], [5.11, 0.08, 9.14], [10.19, 6.62, 8.82], [7.0, 5.43, 6.25], [6.0, 9.2, 5.51], [10.01, 11.02, 2.91], [2.84, 9.39, 8.64], [8.27, 4.13, 1.52]], "Si": [[6.79, 10.55, 5.92], [7.72, 9.06, 11.12]]}}, "density": {"method": "The volume that VASP's r²SCAN+rVV10 gave after the learned potential's quench.", "known_error": "It was 4% from the measured density (root mean square) in 45 oxide glasses and dense films.", "g_per_cm3": 5.67}, "thermal_conductivity": {"method": "Calculated by the harmonic theory of Allen and Feldman, in r²SCAN+rVV10 without spin, by our plane-wave PAW DFT code. That relaxed the cell's atoms again at its volume, to 0.003 eV/Å, and found its force constants by perturbation theory, at 500 eV and Γ. They were interpolated to 4×4×4 wavevectors, with the long-ranged forces of the Born charges. A mode's diffusivity sums its couplings to the others by the heat flux, and we gave that sum's delta function a Gaussian's standard deviation of 1 meV, which is four spacings of the lower half of the modes. The modes have Bose–Einstein statistics, and the structure is frozen at every temperature. Anharmonicity, the long free paths of sound waves, any electrons' heat and a film's interfaces are left out.", "known_error": "It usually reads low, and it failed its check on films. For about 55 bulk oxide glasses at room temperature, it gave a median 0.8 of the measured value, and 0.65 to 1.1 for eight in ten. About a quarter of those were measured as diffusivities, which we multiplied by our own heat capacities. For 19 oxide and nitride films the median was 0.8 too, but that range was 0.5 to 1.6, and it predicted the changes between one laboratory's films no better than assuming none. In–Zn and In–Ga–Zn oxides read 0.45 to 0.75, and no oxide of Hf or Zr could be checked. Other temperatures are nearly unchecked, and the cold values can be much lower still, as Si₃N₄'s was at 100 K.", "at_300_k_w_per_m_k": 0.45, "along_x_y_and_z_at_300_k_w_per_m_k": [0.481, 0.433, 0.436], "by_temperature_w_per_m_k": {"100 K": 0.271, "150 K": 0.343, "200 K": 0.391, "250 K": 0.425, "300 K": 0.45, "400 K": 0.482, "500 K": 0.501, "600 K": 0.512}}, "dielectric_response": {"method": "Perturbation theory in r²SCAN+rVV10 by our DFT code, on a shifted 2×2×2 mesh, with the ions' part from the harmonic modes at Γ. One soft mode can dominate that part in a cell.", "known_error": "These weren't themselves checked against measurements. In 356 oxide cells both constants were a median 2% above those of a method in VASP, whose static constant erred by about 25% against measured oxides. That one was 1.6 to 1.8 times too high for five of nine films with much La or Zr, and only 0.4 to 0.6 of the four highest measured constants, those of Nb₂O₅, SrTa₂O₆, LaLuO₃ and a bismuth borate.", "electronic_dielectric_constant": 3.58, "static_dielectric_constant": 12.7, "mean_born_charges_e": {"Bi": 3.9, "Ge": 3.43, "O": -1.97, "Si": 3.57}}, "run_times": ["r²SCAN+rVV10 relaxation, perturbation theory with a field and Allen–Feldman sums in our DFT code (99 atoms): 704 s on 16 vCPUs (AMD EPYC)."]}